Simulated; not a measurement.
{"material": "amorphous SiO₂/largely crystalline HfO₂ with an oxide layer of 50% Mg and 50% Rb", "family": "dipole layers between amorphous silica and largely crystalline hafnia", "design": {"dopant": "Rb", "codopant": "Mg", "share": 50}, "added_cations_1e14_per_cm2": {"Mg": 3.63, "Rb": 3.63}, "method": "Learned potentials made this structure. NEP89 quenched the two films, and PET-MAD relaxed them, and then, with every mass set to 25 u, melted the middle of the stack at 5000 K, held it at 3200 K for 4.5 ps, cooled it to 1400 K in 9 ps and then to 100 K, and relaxed it. r²SCAN at 500 eV (PAW, Γ point, dipole correction) then relaxed it for up to 12 steps, towards 0.12 eV/Å. Atoms tagged 0 stayed where the potentials put them, and those tagged 2 moved as one body. The undoped stacks' and crystalline oxides' values were calculated beforehand in the DFT code, with the same PAW files. A threshold shift is the vacuum step of a blank, which is the same stack with a layer of HfO₂, less this stack's.", "check_against_measurements": "This method missed its check: for six elements, differences between mean shifts were 0.32 V off, where 0.25 was allowed and predicting no change gives 0.44. That supports a large change's direction, and not its size. The other quantities are unchecked. No measured shift was compared for Rb.", "limits": "There is no silicon channel, gate metal or fixed charge, and the layer was put at the interface by hand. The potentials have no explicit long-range electrostatics. PET-MAD's energies favour large dipoles more than r²SCAN's do, so it probably exaggerates differences between layers. The slab's free faces can set its gap. The melt's height is fixed by an assumed volume for each oxide, which the added thickness mostly repeats.", "note": "This is one small glass. Its step scatters from glass to glass by 0.6 to 1.2 V, depending on the layer, so only the mean of many is a prediction. A state's shares are as the DFT code divides it among the atoms, and another division would give other shares.", "zero_of_the_shifts": "The blank only adds HfO₂ to HfO₂, which should shift nothing, yet its vacuum step lies 0.26 ± 0.05 V from that of the stack with no layer, for an unknown cause. So the zero of these shifts is unsure by about that much, and those from the blank were mostly more negative than the measured ones.", "threshold_shift_of_all_cells_V": {"mean": -1.329, "standard_error": 0.092, "cells": 126, "mean_from_the_stack_with_no_layer": -1.071}, "r2SCAN": {"vacuum_step_hafnia_less_silica_eV": -0.413, "slab_gap_eV": 4.017, "highest_filled_state_shares": {"O": 0.96, "Si": 0.0, "Hf": 0.04, "Mg": 0.0, "Rb": 0.0}, "lowest_empty_state_shares": {"O": 0.61, "Si": 0.16, "Hf": 0.06, "Mg": 0.08, "Rb": 0.08}, "threshold_shift_V": -1.213, "largest_force_left_eV_per_angstrom": 0.067, "dopants": {"Mg": {"effective_coordination_number": 3.68, "oxygen_bond_angstrom": 2.005, "share_of_its_oxygens_on_Si": 0.85, "share_of_its_oxygens_on_Hf": 0.23}, "Rb": {"effective_coordination_number": 5.12, "oxygen_bond_angstrom": 2.925, "share_of_its_oxygens_on_Si": 0.65, "share_of_its_oxygens_on_Hf": 0.55}}, "Si_O_Si_bridges": 40, "oxygens_on_one_Si": 16, "O_O_bonds": 0}, "structure_from_the_learned_potentials": {"cell_angstrom": [10.5, 10.5, 29.0], "elements": "O Si O O O O O O O O O O O Si Si Si O O Si Si O O O O Si Si O Si Si O Si O Si O O O O Si O Si Si O O O Si O O O O O Si O O O O O O O Si O Si O Si O O Si Si Si Si O O O O Hf O O O Hf O O O Hf O O Hf O O Hf Hf O O Hf O O O O Hf O O O O Hf Hf O Hf O Hf Hf O Hf O O O Hf O O Hf O O Hf O O O Hf Hf O Hf O O O O Hf Hf O O Hf O O O O O Hf O O O Mg Rb Rb Mg O Mg Rb O O Rb Mg O O", "tags": "10011000111011110011001000001110011011000111110101101001111000011100110012112122211122112221111112212122222121121222112122112111221221122111222111111111111111", "positions_angstrom": [[10.392, 9.297, 16.132], [8.002, 7.991, 6.193], [7.133, 3.147, 7.564], [7.896, 6.505, 9.654], [6.243, 1.394, 12.291], [8.863, 3.274, 5.656], [6.727, 7.056, 5.806], [1.797, 2.548, 8.643], [7.765, 8.469, 16.196], [5.36, 4.396, 13.108], [3.195, 5.703, 11.141], [3.029, 1.208, 6.729], [8.856, 9.909, 17.951], [5.973, 8.542, 12.24], [7.512, 1.399, 11.305], [6.427, 5.615, 13.255], [7.755, 9.486, 5.531], [6.931, 1.698, 5.307], [2.839, 1.28, 11.81], [10.33, 1.004, 11.774], [6.109, 5.636, 7.939], [7.339, 0.576, 7.667], [8.918, 1.894, 12.036], [2.779, 5.827, 8.545], [5.842, 5.8, 6.352], [6.678, 1.872, 8.434], [9.803, 2.257, 8.112], [6.895, 0.259, 6.109], [3.851, 9.47, 9.911], [5.595, 7.044, 12.743], [2.471, 4.277, 16.219], [10.271, 7.116, 8.324], [10.006, 3.238, 6.793], [9.881, 9.999, 12.252], [1.266, 1.322, 12.494], [5.298, 10.439, 6.111], [6.27, 4.68, 10.419], [5.306, 0.675, 13.433], [10.113, 4.796, 7.239], [2.876, 5.554, 6.945], [8.895, 7.682, 8.982], [7.153, 2.22, 9.956], [3.716, 0.632, 13.04], [5.136, 9.203, 10.984], [8.846, 9.772, 16.286], [7.805, 10.445, 10.699], [8.03, 8.326, 7.778], [3.286, 2.766, 11.566], [1.516, 6.285, 6.36], [7.601, 8.404, 12.128], [8.701, 9.298, 11.381], [4.183, 9.732, 8.276], [5.728, 9.574, 13.515], [0.881, 2.665, 6.144], [4.234, 6.1, 6.221], [9.446, 8.524, 10.208], [7.853, 5.321, 12.605], [2.896, 8.154, 9.974], [3.423, 6.599, 9.854], [3.01, 3.944, 6.751], [10.464, 6.344, 6.9], [6.355, 4.455, 5.537], [4.367, 0.51, 7.314], [2.846, 4.933, 14.8], [0.184, 1.15, 10.216], [6.314, 5.954, 9.466], [2.219, 2.569, 7.063], [7.271, 3.165, 5.951], [0.277, 2.561, 9.373], [5.053, 6.92, 9.737], [9.401, 7.14, 5.894], [5.075, 1.674, 8.217], [8.044, 0.479, 15.642], [9.272, 10.065, 23.265], [3.999, 10.013, 19.645], [0.403, 2.018, 20.08], [5.772, 8.601, 21.872], [9.515, 5.969, 19.567], [2.272, 0.824, 21.685], [2.273, 3.349, 21.873], [7.523, 0.858, 23.641], [6.041, 7.524, 15.935], [0.769, 4.783, 19.651], [0.46, 10.038, 19.567], [7.522, 7.482, 22.161], [4.021, 6.109, 23.633], [3.659, 3.101, 16.283], [4.192, 3.246, 18.365], [2.273, 10.066, 23.266], [4.024, 8.917, 23.693], [9.27, 0.818, 21.682], [5.796, 0.627, 19.561], [7.441, 9.798, 19.975], [5.409, 1.521, 14.78], [2.296, 9.956, 17.793], [9.342, 7.428, 18.181], [0.537, 8.681, 18.123], [4.023, 0.859, 23.636], [2.273, 8.599, 21.874], [2.167, 7.457, 17.975], [5.773, 6.075, 21.68], [2.346, 5.996, 19.478], [4.022, 2.234, 22.166], [9.272, 3.344, 21.877], [5.773, 4.818, 23.262], [7.519, 3.668, 23.692], [4.021, 7.485, 22.163], [0.318, 3.27, 18.296], [7.521, 8.916, 23.688], [3.869, 8.694, 18.087], [4.118, 1.989, 20.048], [0.524, 3.666, 23.692], [5.889, 9.671, 17.842], [5.773, 10.067, 23.265], [9.274, 8.596, 21.874], [0.52, 6.107, 23.642], [9.166, 0.799, 19.547], [5.958, 7.074, 17.848], [9.276, 6.068, 21.681], [2.241, 0.714, 19.533], [2.267, 6.073, 21.683], [4.023, 3.668, 23.691], [7.501, 6.878, 19.969], [7.516, 8.438, 18.554], [0.522, 7.479, 22.167], [9.155, 4.517, 18.356], [5.612, 5.826, 19.55], [4.1, 7.308, 19.787], [0.523, 8.915, 23.693], [7.522, 6.11, 23.633], [5.545, 1.746, 17.884], [2.272, 4.817, 23.265], [7.521, 2.231, 22.167], [0.626, 7.304, 20.008], [4.292, 8.355, 16.035], [0.523, 2.23, 22.166], [5.772, 3.351, 21.871], [7.487, 1.886, 20.038], [5.861, 4.404, 18.272], [3.928, 4.724, 19.919], [5.775, 0.825, 21.684], [9.273, 4.816, 23.265], [0.52, 0.856, 23.637], [9.554, 1.845, 17.891], [0.942, 3.738, 16.359], [8.35, 4.58, 10.854], [1.126, 4.462, 12.564], [1.686, 0.96, 15.558], [4.506, 4.238, 11.352], [2.838, 4.957, 17.677], [4.455, 3.532, 14.572], [2.762, 7.536, 13.813], [2.225, 2.268, 18.308], [10.178, 3.772, 10.258], [7.818, 3.511, 16.301], [6.204, 0.676, 16.402], [3.034, 0.233, 10.558], [6.445, 5.902, 14.887]]}, "structure_after_r2SCAN": {"cell_angstrom": [10.5, 10.5, 29.0], "elements": "O Si O O O O O O O O O O O Si Si Si O O Si Si O O O O Si Si O Si Si O Si O Si O O O O Si O Si Si O O O Si O O O O O Si O O O O O O O Si O Si O Si O O Si Si Si Si O O O O Hf O O O Hf O O O Hf O O Hf O O Hf Hf O O Hf O O O O Hf O O O O Hf Hf O Hf O Hf Hf O Hf O O O Hf O O Hf O O Hf O O O Hf Hf O Hf O O O O Hf Hf O O Hf O O O O O Hf O O O Mg Rb Rb Mg O Mg Rb O O Rb Mg O O", "tags": "10011000111011110011001000001110011011000111110101101001111000011100110012112122211122112221111112212122222121121222112122112111221221122111222111111111111111", "positions_angstrom": [[10.728, 9.353, 16.09], [8.002, 7.991, 6.193], [7.133, 3.147, 7.564], [7.896, 6.522, 9.644], [6.289, 1.335, 12.252], [8.863, 3.274, 5.656], [6.727, 7.056, 5.806], [1.797, 2.548, 8.643], [8.096, 8.527, 16.156], [5.573, 4.367, 13.075], [3.229, 5.682, 11.14], [3.029, 1.208, 6.729], [9.186, 9.992, 17.901], [6.032, 8.507, 12.179], [7.565, 1.38, 11.284], [6.586, 5.631, 13.195], [7.755, 9.486, 5.531], [6.931, 1.698, 5.307], [2.909, 1.275, 11.827], [10.386, 0.995, 11.766], [6.109, 5.636, 7.939], [7.339, 0.576, 7.667], [8.967, 1.873, 12.022], [2.779, 5.827, 8.545], [5.842, 5.8, 6.352], [6.678, 1.872, 8.434], [9.803, 2.257, 8.112], [6.895, 0.259, 6.109], [3.877, 9.456, 9.911], [5.691, 6.982, 12.605], [2.81, 4.322, 16.199], [10.271, 7.116, 8.324], [10.006, 3.238, 6.793], [9.943, 9.99, 12.236], [1.328, 1.318, 12.471], [5.298, 10.439, 6.111], [6.318, 4.666, 10.398], [5.383, 0.616, 13.416], [10.113, 4.796, 7.239], [2.876, 5.554, 6.945], [8.895, 7.682, 8.982], [7.169, 2.205, 9.946], [3.783, 0.616, 13.057], [5.194, 9.185, 10.932], [9.179, 9.831, 16.244], [7.886, 10.444, 10.651], [8.03, 8.326, 7.778], [3.379, 2.756, 11.6], [1.516, 6.285, 6.36], [7.664, 8.415, 12.104], [8.764, 9.301, 11.362], [4.183, 9.732, 8.276], [5.778, 9.514, 13.464], [0.881, 2.665, 6.144], [4.234, 6.1, 6.221], [9.494, 8.516, 10.189], [8.012, 5.364, 12.536], [2.914, 8.146, 9.983], [3.434, 6.587, 9.86], [3.01, 3.944, 6.751], [10.464, 6.344, 6.9], [6.355, 4.455, 5.537], [4.367, 0.51, 7.314], [3.144, 4.921, 14.743], [0.217, 1.139, 10.204], [6.325, 5.948, 9.465], [2.219, 2.569, 7.063], [7.271, 3.165, 5.951], [0.29, 2.551, 9.37], [5.058, 6.906, 9.718], [9.401, 7.14, 5.894], [5.075, 1.674, 8.217], [8.367, 0.525, 15.583], [9.651, 10.13, 23.234], [4.362, 10.093, 19.626], [0.769, 2.086, 20.043], [6.151, 8.666, 21.84], [9.882, 6.054, 19.538], [2.651, 0.889, 21.654], [2.652, 3.414, 21.842], [7.902, 0.923, 23.609], [6.369, 7.58, 15.929], [1.137, 4.864, 19.624], [0.814, 10.109, 19.528], [7.9, 7.548, 22.13], [4.4, 6.174, 23.601], [4.002, 3.153, 16.278], [4.563, 3.315, 18.343], [2.652, 10.131, 23.235], [4.402, 8.982, 23.661], [9.649, 0.884, 21.65], [6.175, 0.705, 19.533], [7.819, 9.859, 19.951], [5.568, 1.452, 14.757], [2.655, 10.037, 17.768], [9.706, 7.515, 18.151], [0.906, 8.75, 18.095], [4.402, 0.924, 23.605], [2.652, 8.664, 21.843], [2.534, 7.534, 17.934], [6.152, 6.14, 21.648], [2.709, 6.066, 19.445], [4.401, 2.299, 22.134], [9.651, 3.409, 21.845], [6.151, 4.883, 23.23], [7.898, 3.734, 23.66], [4.4, 7.55, 22.132], [0.672, 3.346, 18.287], [7.9, 8.982, 23.657], [4.229, 8.777, 18.093], [4.505, 2.064, 20.012], [0.902, 3.731, 23.66], [6.246, 9.736, 17.839], [6.152, 10.132, 23.234], [9.653, 8.661, 21.842], [0.898, 6.172, 23.61], [9.533, 0.863, 19.511], [6.311, 7.141, 17.831], [9.655, 6.133, 21.649], [2.602, 0.788, 19.506], [2.646, 6.138, 21.651], [4.402, 3.733, 23.66], [7.874, 6.946, 19.939], [7.876, 8.506, 18.532], [0.901, 7.544, 22.135], [9.52, 4.604, 18.332], [5.976, 5.897, 19.53], [4.466, 7.379, 19.756], [0.902, 8.98, 23.661], [7.901, 6.175, 23.601], [5.912, 1.813, 17.836], [2.651, 4.882, 23.233], [7.9, 2.296, 22.135], [1.0, 7.384, 19.962], [4.658, 8.458, 16.031], [0.902, 2.296, 22.134], [6.151, 3.416, 21.839], [7.86, 1.957, 19.994], [6.23, 4.476, 18.254], [4.287, 4.798, 19.879], [6.154, 0.89, 21.653], [9.651, 4.881, 23.234], [0.899, 0.921, 23.605], [9.923, 1.916, 17.856], [1.284, 3.788, 16.344], [8.409, 4.584, 10.806], [1.184, 4.497, 12.644], [1.964, 1.045, 15.568], [4.572, 4.25, 11.388], [3.194, 5.044, 17.626], [4.714, 3.488, 14.534], [2.93, 7.572, 14.002], [2.593, 2.348, 18.299], [10.209, 3.762, 10.256], [8.1, 3.553, 16.383], [6.515, 0.696, 16.355], [3.088, 0.226, 10.575], [6.656, 5.991, 14.802]]}, "run_times": ["melt and quench of 2 cells with the learned potential PET-MAD, 64 runs (158 atoms): 4,064 to 5,571 s each on 4 vCPUs (AMD EPYC).", "r²SCAN relaxation, 126 runs (158 atoms): 115 to 1,168 s each on 16 vCPUs (AMD EPYC, Intel Xeon).", "HSE06 single point, 4 runs (158 atoms): 514 to 966 s each on 16 vCPUs (AMD EPYC, Intel Xeon)."]}